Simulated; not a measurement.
{"formula": "Zr12AgIn3", "space_group": "P4/mmm", "property": "electric field gradients and quadrupole couplings", "method": {"name": "r²SCAN", "program": "dft", "known_error": "In our tests on 74 crystals, 83 quadrupole couplings of various elements lay typically 10% from the measured ones, and within 25% four times in five, though small ones can be far off."}, "notes": ["The gradients are for atoms at rest. Vzz is the tensor's principal value of largest size. A coupling is the size of eQVzz/h, for the isotope's tabulated quadrupole moment Q (Stone, IAEA, INDC(NDS)-0833, 2021). A site's number counts its element's sites in the structure's order.", "Spin–orbit coupling is left out, which can move the gradients at and beside In. In our tests it moved some heavy elements' by next to nothing, and Bi's in Bi₂Se₃ by over half."], "caution": "Some of these results are doubtful; see the notes after them.", "structure": {"cell": {"a": 4.45, "c": 17.794}, "sites": [["Zr", "1a", 0, 0, 0], ["Zr", "1b", 0, 0, 0.5], ["Zr", "2g", 0, 0, 0.2476], ["Zr", "4i", 0, 0.5, 0.1225], ["Zr", "4i", 0, 0.5, 0.3744], ["Ag", "1c", 0.5, 0.5, 0], ["In", "1d", 0.5, 0.5, 0.5], ["In", "2h", 0.5, 0.5, 0.2474]], "relaxed_in": "r²SCAN", "starting_structure": "a calculated one from the Alexandria database"}, "values": {"sites": {"Zr1": {"Vzz_1e21_V_per_m2": 2.78, "asymmetry": 0.0, "isotope": "91Zr", "quadrupole_coupling_size_MHz": 11.8, "highest_NQR_line_MHz": 3.54}, "Zr2": {"Vzz_1e21_V_per_m2": -1.57, "asymmetry": 0.0, "isotope": "91Zr", "quadrupole_coupling_size_MHz": 6.7, "highest_NQR_line_MHz": 2.01}, "Zr3": {"Vzz_1e21_V_per_m2": -1.73, "asymmetry": 0.0, "isotope": "91Zr", "quadrupole_coupling_size_MHz": 7.37, "highest_NQR_line_MHz": 2.21}, "Zr4": {"Vzz_1e21_V_per_m2": -0.98, "asymmetry": 0.94, "isotope": "91Zr", "quadrupole_coupling_size_MHz": 4.18, "highest_NQR_line_MHz": 1.12}, "Zr5": {"Vzz_1e21_V_per_m2": -1.39, "asymmetry": 0.22, "isotope": "91Zr", "quadrupole_coupling_size_MHz": 5.92, "highest_NQR_line_MHz": 1.76}, "Ag": {"Vzz_1e21_V_per_m2": -0.4, "asymmetry": 0.0}, "In1": {"Vzz_1e21_V_per_m2": -0.28, "asymmetry": 0.0, "Vzz_axis": "along c", "isotope": "115In", "quadrupole_coupling_size_MHz": 5.32, "highest_NQR_line_MHz": 0.887}, "In2": {"Vzz_1e21_V_per_m2": -0.23, "asymmetry": 0.0, "Vzz_axis": "along c", "isotope": "115In", "quadrupole_coupling_size_MHz": 4.34, "highest_NQR_line_MHz": 0.723}}}, "ground_state": {"method": "r²SCAN", "program": "dft", "energy_above_hull_meV_per_atom": 30, "magnetic_order": "none"}, "notes_on_the_results": {"notes": ["At In2, a coarser mesh of k-points changes the gradient by 17%.", "By Löwdin's projections, In1's p orbital along the axis of Vzz holds 0.90 electrons, and the two across it 0.89 each on average; In2's p orbital along the axis of Vzz holds 0.93 electrons, and the two across it 0.90 each on average. These counts move charge from anions to cations, so they compare only between sites with like neighbours, and to about 0.03 electron. In our tests an imbalance of under 0.2 electron followed the gradient poorly.", "At Zr1, Zr2, Zr3, Zr4, Zr5 and Ag, a coarser mesh of k-points may change the gradient by up to a quarter, or by 0.04 × 10²¹ V/m² where it is small.", "Where the asymmetry is near 1, Vzz's sign and axis say little."]}, "run_times": {"this_property": ["r²SCAN single point with electric field gradients (16 atoms, 588 k-points): 21 s on 16 vCPUs (Intel Xeon).", "r²SCAN single point with electric field gradients (16 atoms, 256 k-points): 59 s on 4 vCPUs (Intel Xeon).", "r²SCAN single point (16 atoms, 676 k-points): 27 s on 16 vCPUs (Intel Xeon).", "Together these used 17 vCPU-minutes."]}}